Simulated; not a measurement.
{"step": "Ni(cyclo[CCHCHCHCH])* → Ni* + cyclo[CCHCHCHCH]*", "face": "Ni₂Al₃(10-11)", "about": "Part of a network of reactions for the thermal atomic layer deposition of Ni2Al3 on itself. The slab was cut from the crystal at rev-vdW-DF2's lattice (a = 4.023, c = 4.895 Å), and is 8.5 Å thick, with its lowest 56% of atoms held and Al outermost. In rev-vdW-DF2 it had the lowest surface energy of 27 endings of 9 low-index faces that aren't polar, each in its smallest cell, at chemical potentials midway between those of the film's equilibria with its two neighbouring solids. In rev-vdW-DF2's tests of this slab with Cl, CO and an adatom, a finer k-mesh than the energies' moved an energy of adsorption by up to 0.01 eV (0.9%), a wider cell (where the site was the same) by 0.01 eV (0.9%), and more held layers by 0.04 eV (2.9%), where the percentages are of those energies' mean size.", "method": "Plane-wave PAW DFT in our DFT code. rev-vdW-DF2 made the structures and vibrations, from starts that learned potentials proposed, and r²SCAN+rVV10, optB88-vdW and RPBE are single points on those structures. optB88-vdW is close kin to rev-vdW-DF2, so their agreement shows little, and RPBE has no dispersion, so it binds large fragments too weakly. A star marks what is adsorbed. Each fragment is alone in its cell on a clean face, where a film that grows is crowded and rough. Energies are electronic, with no zero-point energy unless they say so. The slab is Al60Ni30, with its lowest 50 atoms held, in a cell of 1.21 nm² by 27.5 Å, with a dipole correction. Its k-mesh is 2×2 shifted for structures and 3×3 for energies, which are extrapolated from a Gaussian smearing of 0.2 eV. Each energy had a search for lower electronic states. rev-vdW-DF2's also tested for a magnet, and the other methods have spin only where it found one. Wavenumbers are with the slab held still, so by the reduced mass the stretch of a bond to one of its atoms is too low, by up to about half where that atom is much the lighter. Reactants and products are each at their lowest found, and apart, from runs that aren't among those timed here. Atoms count as bonded within 1.22 times the sum of their covalent radii plus 0.1 Å, and hollows of different stacking aren't told apart.", "search": "The learned potential PET-MAD began 32 scans, and refined the lowest, which it also tried at 24 other places. Another learned potential climbed from 32 copies of the lowest tops. DFT tried 3 of the lowest paths, and a lower one may exist. Moves between sites and conformers are taken to be faster than the step. One calculator jumped between all these structures, which is the likely cause of any warning on its trajectory's energy.", "known_errors": ["Against 15 barriers of small molecules on Ru, Rh, Ir and NiAl, derived from measurements (three are those of functionals that match molecular beams, one of them RPBE), the mean absolute error was 0.41 eV (46% of the mean size) in rev-vdW-DF2, 0.50 (55%) in r²SCAN+rVV10, 0.35 (39%) in optB88-vdW and 0.16 (18%) in RPBE. On average rev-vdW-DF2 put the 7 from the gas 0.56 eV (77%) too low, the 5 splittings on the surface 0.29 eV (31%) too low and the 3 recombinations 0.28 eV (22%) too high. In rev-vdW-DF2, 29 differences between them of over 0.2 eV (0.87 on average) were 58% off, and 86% had the right sign. So rev-vdW-DF2 missed our pass mark (0.2 eV and 25%, with differences under 50% off and 85% right in sign). RPBE met it. Trends between faces are barely tested. No measured case had a halogen, a precursor or a large ligand, or was on Mo or a silicide.", "In all 26 whole reactions that were checked against tabulated enthalpies (of metal halides, carbonyls and RuO₄), all four methods put the way from the gaseous precursor to the film too far uphill, by a mean 1.6 to 1.9 eV a molecule (47% to 57% of the mean size). Their spread doesn't show this error, and how it's shared among the steps is unknown.", "A random 162 steps were searched again on PET-MAD alone, about three times as hard and from another seed. In rev-vdW-DF2 its top was over 0.1 eV lower (about 14% of a typical barrier) in 24, and that much higher in 11. Only 10 of the lower ones were converged saddles that lead to the products, and those were at most 0.5 eV lower.", "As a test of the program alone, VASP made r²SCAN+rVV10 single points on the same structures for 1099 steps of smaller fragments without spin. Its barriers differed from our DFT code's by a mean 0.004 eV (0.6% of their mean size), and by at most 0.03."], "outcome": "The top is a saddle that was converged on DFT's forces, with a negative curvature along its mode. DFT relaxations from its two sides gave the structures before and after it. Those could stop at 0.05 eV/Å, so either may be a shelf and no true minimum. The saddle's mode hardly changes the reacting Ni–C distance, so it's mainly another motion, such as a turn, a slide or an approach to the slab.", "top_above_the_reactants_eV": {"rev-vdW-DF2": 1.46, "r²SCAN+rVV10": 1.75, "optB88-vdW": 1.39, "RPBE": 1.59, "range": "0.36 eV, 23% of their mean size (0.36 eV without RPBE)"}, "reaction_energy_eV": {"rev-vdW-DF2": 0.49, "r²SCAN+rVV10": 0.84, "optB88-vdW": 0.36, "RPBE": 0.53, "range": "0.48 eV, 86% of their mean size (0.48 eV without RPBE)", "signs": "agree"}, "rates": {"about": "By transition-state theory, at kT/h over the highest in free energy of the top and the two sides, with no tunnelling, diffusion or count of equivalent paths. Where two fragments meet, a constant is per site, and is to be multiplied by both coverages. The adsorbate's atoms vibrate harmonically on a rigid slab, with imaginary modes and those under 50 cm⁻¹ raised to that, which understates the entropy of what is loosely bound.", "°C": [200, 300, 400], "forward": {"rev-vdW-DF2_zero_point_change_to_the_top_eV": -0.07, "rev-vdW-DF2_prefactor_over_the_top_at_300_°C_per_s": "1.8e+13", "log10_rate_constant_per_s": {"rev-vdW-DF2": [-1.6, 1.0, 2.9], "r²SCAN+rVV10": [-4.6, -1.5, 0.8], "optB88-vdW": [-0.9, 1.7, 3.4], "RPBE": [-3.0, -0.1, 2.0], "range": [3.7, 3.2, 2.6], "range_without_RPBE": [3.7, 3.2, 2.6]}}, "backward": {"rev-vdW-DF2_zero_point_change_to_the_top_eV": -0.02, "rev-vdW-DF2_prefactor_over_the_top_at_300_°C_per_s": "9.0e+12", "log10_rate_constant_per_s": {"rev-vdW-DF2": [2.7, 4.5, 5.8], "r²SCAN+rVV10": [3.5, 5.2, 6.4], "optB88-vdW": [2.1, 4.1, 5.4], "RPBE": [1.8, 3.8, 5.1], "range": [1.7, 1.4, 1.3], "range_without_RPBE": [1.4, 1.1, 1.0]}}}, "in_rev-vdW-DF2": {"apart": {"Ni(cyclo[CCHCHCHCH])*": "Ni to 4 Al; C to 1 Al", "Ni*": "Ni to 4 Al", "cyclo[CCHCHCHCH]*": "C to 1 Al (×3)"}, "along_the_path": {"before": {"eV_against_the_top_on_the_structures_mesh": -0.62, "parting_Ni1–C7_Å": 2.32, "bonded": "Ni to 4 Al; C to 2 Al; C to 1 Al (×2)"}, "top": {"eV_against_the_top_on_the_structures_mesh": 0.0, "parting_Ni1–C7_Å": 3.08, "bonded": "Ni to 4 Al; C to 3 Al; C to 1 Al"}, "after": {"eV_against_the_top_on_the_structures_mesh": -0.5, "parting_Ni1–C7_Å": 3.44, "bonded": "Ni to 4 Al; C to 1 Al (×3)"}}, "at_the_top": {"bonds_to_the_slab_Å": {"Ni1–Al(s)": [2.34, 2.34, 2.35, 2.36], "C2–Al(s)": [2.23, 2.3, 2.55], "C3–Al(s)": [2.13]}, "own_bonds_Å": {"C2–C3": 1.49, "C3–C5": 1.43, "C5–C7": 1.39, "C2–C9": 1.44, "C7–C9": 1.43}, "bader_charge_e": -3.41, "bader_charges_e": {"Ni1": -1.81, "C2": -0.97, "C3": -0.47, "C5": -0.04, "C7": -0.06, "C9": -0.2}, "work_function_eV": {"clean": 3.87, "with_it": 3.76}, "largest_move_of_a_slab_atom_Å": 0.32, "wavenumbers_cm-1": "94i 79 90 152 163 168 177 195 270 562 582 666 723 771 806 823 865 962 1015 1046 1087 1122 1238 1307 1370 1439 3034 3060 3101 3128", "structure_Å": "Ni1 0.00 0.00 1.41; C2 -3.66 2.01 1.42; C3 -3.08 3.26 2.00; H4 -3.65 4.19 2.05; C5 -2.15 2.90 3.03; H6 -1.61 3.61 3.65; C7 -2.07 1.52 3.10; H8 -1.46 0.93 3.78; C9 -2.97 0.97 2.14; H10 -3.15 -0.10 2.03; Al(s) 1.63 -1.00 0.03; Al(s) -1.56 0.92 -0.08; Al(s) 1.05 1.69 0.15; Al(s) -0.99 -1.71 0.15; Al(s) -5.18 3.03 0.03; Al(s) -2.34 3.72 0.06; Al(s) -4.34 0.55 -0.12"}}, "run_times": ["a search for a fragment's poses with the learned potential PET-MAD (100 atoms): 623 s on 16 vCPUs (AMD EPYC).", "a search for a step's saddles with the learned potential PET-MAD (100 atoms): 2,553 s on 16 vCPUs (AMD EPYC).", "rev-vdW-DF2 search for a saddle and its ends in our DFT code, with the learned potential PET-MAD choosing the steps, 3 runs (100 atoms): 589 to 1,736 s each on 16 vCPUs (AMD EPYC).", "rev-vdW-DF2 relaxation of a slab in our DFT code (90 atoms): 31 s on 16 vCPUs (AMD EPYC).", "rev-vdW-DF2 single point on a slab in our DFT code, with a search for lower electronic states, 3 runs (90 to 100 atoms): 22 to 587 s each on 16 vCPUs (AMD EPYC, Intel Xeon).", "r²SCAN+rVV10 single point on a slab in our DFT code, with a search for lower electronic states, 2 runs (90 to 100 atoms): 209 to 320 s each on 16 vCPUs (AMD EPYC, Intel Xeon).", "optB88-vdW single point on a slab in our DFT code, with a search for lower electronic states, 2 runs (90 to 100 atoms): 54 to 123 s each on 16 vCPUs (AMD EPYC, Intel Xeon).", "RPBE single point on a slab in our DFT code, with a search for lower electronic states, 2 runs (90 to 100 atoms): 44 to 205 s each on 16 vCPUs (AMD EPYC, Intel Xeon).", "searches for saddles and their ends with a learned potential, and not DFT (100 atoms): 55 s on one shared H100.", "rev-vdW-DF2 relaxation of a held top in our DFT code, with the learned potential PET-MAD choosing the steps (100 atoms): 122 s on 16 vCPUs (Intel Xeon).", "rev-vdW-DF2 force constants of an adsorbate by finite differences in our DFT code, 2 runs (100 atoms): 437 to 767 s each on 16 vCPUs (AMD EPYC)."]}